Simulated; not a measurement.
{"formula": "Fe8Al2Si", "space_group": "C2/m", "property": "relaxed structure and formation energy", "method": {"name": "r²SCAN", "program": "dft", "known_error": "On magnetic metals in our tests, it missed measured formation enthalpies by 0.08 eV per atom and volumes by 2% on average. Its competing phases and elements may have used one too. Put on one zero, their energies agreed within 0.13 meV per atom in nine of ten, but about one magnetic run in fifty ended in another state."}, "notes": ["A learned potential took the relaxation's first steps, and DFT finished it. No distortion of lower symmetry was looked for, except any that an order of spins or orbitals brings, so the crystal may be unstable against one.", "The hull is built from a list of measured and predicted phases of these elements, in the same method. Most of those were relaxed by a learned potential and then loosely by DFT, which in a few left the potential's cell as it was.", "In our tests the cohesive energies of 22 transition metals missed by 0.4 eV per atom on average, and a compound carries its elements' errors in proportion.", "The states at the Fermi level are averaged over about 0.1 eV.", "A label such as Fe1 counts that element's sites, in the structure's order.", "The formation energy is relative to ferromagnetic bcc Fe, fcc Al and diamond Si.", "Our list of phases has no other structure of this formula, so none was compared.", "r²SCAN puts the magnetic metals Cr, Fe and Co too low in energy beside many of their compounds, so one that has been made can seem unstable, most of all where that element is among its competing phases. In our tests, the formation energies of CoSb, Co₂P, Zr₂Co, HfCo₂, FeGe, FeSi and Cr₃Si lay about 0.1 to 0.2 eV per atom above measured ones, but those of Pt's alloys with Cr or Fe (CrPt₃, FePt, FePt₃ and Fe₃Pt) lay about as far below.", "r²SCAN can give a metal moments that are too large, or that the real one lacks, and can choose the wrong order."], "structure": {"cell": {"a": 11.955, "b": 4.052, "c": 6.144, "beta": 117.67}, "sites": [["Fe", "4i", 0.0858, 0, 0.4488], ["Fe", "4i", 0.1803, 0, 0.8983], ["Fe", "4i", 0.3632, 0, 0.8289], ["Fe", "4i", 0.4638, 0, 0.2704], ["Al", "4i", 0.2807, 0, 0.3632], ["Si", "2a", 0, 0, 0]], "relaxed_in": "r²SCAN", "before_relaxation": {"source": "a calculated one from the Alexandria database", "space_group": "C2/m", "cell": {"a": 11.86, "b": 4.014, "c": 6.149, "beta": 118.58}, "sites": [["Fe", "4i", 0.0859, 0, 0.4449], ["Fe", "4i", 0.1809, 0, 0.8982], ["Fe", "4i", 0.3662, 0, 0.8293], ["Fe", "4i", 0.4607, 0, 0.2731], ["Al", "4i", 0.2775, 0, 0.3633], ["Si", "2a", 0, 0, 0]]}}, "values": {"formation_energy_eV_per_atom": -0.168, "energy_above_hull_meV_per_atom": 41, "cohesive_energy_eV_per_atom": 4.64, "band_gap_eV": 0.0, "states_at_fermi_level_per_eV_per_atom": 0.58, "unenhanced_sommerfeld_coefficient_mJ_per_K2_per_mol_of_atoms": 1.38, "density_g_per_cm3": 6.66, "volume_Å3_per_atom": 11.98, "magnetic_order": "ferromagnetic", "kind_of_order_is_decided_in_this_method": true, "net_moment_μB_per_formula_unit": 19.64, "dimensions_of_bonding": 3, "is_polar": false, "nearest_neighbours_Å": {"Fe–Fe": 2.4, "Fe–Si": 2.46, "Fe–Al": 2.5}, "neighbours": {"Fe1": "9 Fe (4 at 2.41 to 2.45 and 5 at 2.89 to 2.90 Å), 1 Si at 2.46 Å and 3 Al (2 at 2.50 and 1 at 2.62 Å)", "Fe2": "9 Fe at 2.41 to 2.89 Å, 1 Si at 2.51 Å and 3 Al (1 at 2.53 and 2 at 2.76 Å)", "Fe3": "9 Fe (3 at 2.40 to 2.41 and 6 at 2.83 to 3.04 Å), 2 Si at 2.51 Å and 3 Al at 2.56 Å", "Fe4": "9 Fe (7 at 2.40 to 2.55 and 2 at 2.90 Å), 2 Al at 2.51 and 2.83 Å and 2 Si at 2.78 Å", "Al": "11 Fe at 2.50 to 2.83 Å and 2 Al at 2.94 Å", "Si": "12 Fe (2 at 2.46, 6 at 2.51 and 4 at 2.78 Å)"}, "shortest_distances_of_other_pairs_Å": {"Al–Si": 3.05}, "lowest_mixture_of_other_formulas": [{"formula": "Fe3Al", "space_group": "R-3m", "share_of_atoms": 0.364, "formation_energy_eV_per_atom": -0.188, "structure_is_from": "our own calculations"}, {"formula": "Fe3Si", "space_group": "Pm-3n", "share_of_atoms": 0.364, "formation_energy_eV_per_atom": -0.217, "structure_is_from": "our own calculations"}, {"formula": "Fe2Al", "space_group": "P-3m1", "share_of_atoms": 0.273, "formation_energy_eV_per_atom": -0.227, "structure_is_from": "Alexandria"}], "energy_above_that_mixture_meV_per_atom": 41}, "notes_on_the_results": {"notes": ["The Fe₃Si in the mixture lies 15 meV per atom below a measured form, which is in space group Fm-3m (COD 9015475).", "The relaxed crystal is itself among the listed phases, one from Alexandria."]}, "run_times": {"relaxation_and_ground_state": ["The learned potential PET-OMat, first guess at the structure, which DFT may not use (11 atoms): 9 s on 4 vCPUs (Intel Xeon).", "r²SCAN single point, 2 runs (11 atoms): 11 s (80 k-points, spin-polarised) and 23 s (384 k-points, light settings) on 4 vCPUs (AMD EPYC).", "r²SCAN single point, 45 runs (spin-polarised): from 8 s (11 atoms, 384 k-points, light settings) to 35 s (44 atoms, 96 k-points, light settings) on 16 vCPUs, summing to 12 min.", "r²SCAN relaxation, 5 runs (spin-polarised): from 19 s (11 atoms, 288 k-points, 2 steps) to 3.1 min (11 atoms, 288 k-points, 22 steps) on 16 vCPUs, summing to 5.3 min.", "r²SCAN single point (11 atoms, 384 k-points, spin-polarised, light settings): 4.4 min on 16 vCPUs (AMD EPYC).", "r²SCAN single point with band energies, 2 runs (11 atoms, 672 k-points, bands at 244 k-points, spin-polarised): 30 s each on 16 vCPUs (AMD EPYC).", "Together these used 6.1 vCPU-hours."]}}